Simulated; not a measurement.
{"formula": "Y3Ge5", "space_group": "P-62c", "property": "electric field gradients and quadrupole couplings", "method": {"name": "r²SCAN", "program": "dft", "known_error": "In our tests on 74 crystals, 83 quadrupole couplings of various elements lay typically 10% from the measured ones, and within 25% four times in five, though small ones can be far off."}, "notes": ["The gradients are for atoms at rest. Vzz is the tensor's principal value of largest size. A coupling is the size of eQVzz/h, for the isotope's tabulated quadrupole moment Q (Stone, IAEA, INDC(NDS)-0833, 2021). A site's number counts its element's sites in the structure's order."], "caution": "Some of these results are doubtful; see the notes after them.", "structure": {"cell": {"a": 6.891, "c": 8.359}, "sites": [["Y", "6g", 0.3322, 0, 0], ["Ge", "2b", 0, 0, 0.25], ["Ge", "2c", "1/3", "2/3", 0.25], ["Ge", "6h", 0.3992, 0.3306, 0.25]], "relaxed_in": "r²SCAN", "starting_structure": "a guess, made by putting other elements into another crystal's structure, and relaxing or resizing it with learned potentials"}, "values": {"sites": {"Y": {"Vzz_1e21_V_per_m2": 3.79, "asymmetry": 0.95}, "Ge1": {"Vzz_1e21_V_per_m2": -6.92, "asymmetry": 0.0, "Vzz_axis": "along c", "isotope": "73Ge", "quadrupole_coupling_size_MHz": 32.8, "highest_NQR_line_MHz": 5.47}, "Ge2": {"Vzz_1e21_V_per_m2": -12.9, "asymmetry": 0.0, "Vzz_axis": "along c", "isotope": "73Ge", "quadrupole_coupling_size_MHz": 61.0, "highest_NQR_line_MHz": 10.2}, "Ge3": {"Vzz_1e21_V_per_m2": -15.9, "asymmetry": 0.51, "Vzz_axis": "along c", "isotope": "73Ge", "quadrupole_coupling_size_MHz": 75.2, "highest_NQR_line_MHz": 12.3}}}, "ground_state": {"method": "r²SCAN", "program": "dft", "energy_above_hull_meV_per_atom": 0, "magnetic_order": "none"}, "notes_on_the_results": {"notes": ["By Löwdin's projections, Ge1's p orbital along the axis of Vzz holds 1.14 electrons, and the two across it 0.91 each on average; Ge2's p orbital along the axis of Vzz holds 1.21 electrons, and the two across it 0.89 each on average; Ge3's p orbital along the axis of Vzz holds 1.18 electrons, and the two across it 0.83 each on average. These counts move charge from anions to cations, so they compare only between sites with like neighbours, and to about 0.03 electron. In our tests such counts followed large changes of a gradient, but not always those of about 10%.", "At Y, a coarser mesh of k-points may change the gradient by up to a quarter, or by 0.04 × 10²¹ V/m² where it is small.", "Where the asymmetry is near 1, Vzz's sign and axis say little."]}, "run_times": {"this_property": ["r²SCAN single point with electric field gradients (16 atoms, 648 k-points): 18 s on 16 vCPUs (AMD EPYC).", "r²SCAN single point with electric field gradients (16 atoms, 294 k-points): 59 s on 4 vCPUs (AMD EPYC).", "r²SCAN single point (16 atoms, 294 k-points): 67 s on 4 vCPUs (AMD EPYC).", "Together these used 13 vCPU-minutes."]}}